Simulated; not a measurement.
{"formula": "KBiP4O12", "space_group": "P2_1", "property": "orbital make-up of the electronic states", "method": {"name": "r²SCAN, with Löwdin's projections of the states", "program": "our DFT code", "known_error": "In our tests on 61 crystals, our DFT code and VASP agreed within 0.05 eV on a centre and 1 point on a share nine times in ten, but another choice of orbitals often changes a share by 10 to 60% of itself, and typically moves a centre by 0.1 eV, or by 0.3 for an early metal's d and 0.7 for a metal's p."}, "notes": ["Our DFT code projects the states on free atoms' orbitals, made orthogonal by Löwdin's method, and our own script averages over energy, so counts and shares are approximate.", "A shell's centre is the mean energy of the middle 80% of its filled states, over all its element's atoms, and its marks are the means around their 10% and 90% points. Its count includes its share of the bonds, so a formally empty shell has one too.", "Energies are from the valence-band top, and states are counted down to −12 eV, or −17 for K 3p and Bi 6s. A shell may have gaps between its marks, so its centre is a mean and needn't be a level. Weight in a distant band can pull a mark far out, and the centre too.", "The shares of the highest filled and the lowest empty state are means over any states that are degenerate with them. Those within 0.3 eV can differ, since a flatter band nearby can outweigh that state.", "The rest of the states lies in shells that aren't named, such as most elements' outer s, or in no orbital, as between the atoms. Most metals' empty p shells aren't projected on, so their neighbours' counts and shares take in part of that weight.", "These states are calculated without spin–orbit coupling, which would split Bi 6p.", "The remaining notes are on the crystal's structure and ground state.", "With spin–orbit coupling a gap in r²SCAN is usually too narrow, so it needn't be nearer the real one than the gap without."], "caution": "Some of these results are doubtful; see the notes after them.", "structure": {"cell": {"a": 7.272, "b": 8.462, "c": 7.969, "beta": 91.81}, "sites": [["K", "2a", 0.2334, 0.0031, 0.2801], ["Bi", "2a", 0.2634, 0.3167, 0.7573], ["P", "2a", 0.0653, 0.9461, 0.9012], ["P", "2a", 0.1177, 0.5767, 0.4003], ["P", "2a", 0.4015, 0.7458, 0.899], ["P", "2a", 0.4987, 0.4718, 0.3775], ["O", "2a", 0.034, 0.7313, 0.3503], ["O", "2a", 0.0396, 0.4402, 0.2777], ["O", "2a", 0.0681, 0.4162, 0.9644], ["O", "2a", 0.1042, 0.5219, 0.5763], ["O", "2a", 0.1828, 0.0891, 0.9281], ["O", "2a", 0.189, 0.7923, 0.8768], ["O", "2a", 0.3272, 0.5862, 0.3482], ["O", "2a", 0.3312, 0.0712, 0.6129], ["O", "2a", 0.4243, 0.5887, 0.8198], ["O", "2a", 0.4604, 0.7718, 0.0784], ["O", "2a", 0.4708, 0.3645, 0.5227], ["O", "2a", 0.4886, 0.3765, 0.2049]], "relaxed_in": "r²SCAN", "starting_structure": "a calculated one from the Materials Cloud three-dimensional crystals database, as copied in the data set Massive Atomic Diversity"}, "values": {"filled_shells": {"K 3p": {"electrons_per_atom": 6.0, "centre_eV": -10.68, "lower_mark_eV": -10.8, "upper_mark_eV": -10.6}, "Bi 6s": {"electrons_per_atom": 1.9, "centre_eV": -7.24, "lower_mark_eV": -10.0, "upper_mark_eV": -0.7}, "Bi 6p": {"electrons_per_atom": 1.1, "centre_eV": -4.81, "lower_mark_eV": -6.5, "upper_mark_eV": -1.6}, "P 3p": {"electrons_per_atom": 1.1, "centre_eV": -5.72, "lower_mark_eV": -10.2, "upper_mark_eV": -1.9}, "O 2p": {"electrons_per_atom": 5.0, "centre_eV": -2.91, "lower_mark_eV": -7.4, "upper_mark_eV": -0.6}}, "shares_within_0.3_eV_of_the_valence_band_top_percent": {"O 2p": 92, "Bi 6s": 5, "P 3p": 1, "the rest": 2}, "shares_within_0.3_eV_of_the_conduction_band_bottom_percent": {"Bi 6p": 65, "O 2p": 8, "P 3p": 4, "the rest": 23}, "shares_of_the_highest_filled_state_percent": {"O 2p": 88, "Bi 6s": 9, "the rest": 2}, "shares_of_the_lowest_empty_state_percent": {"Bi 6p": 63, "O 2p": 8, "P 3p": 3, "the rest": 26}}, "ground_state": {"method": "r²SCAN", "program": "our DFT code", "energy_above_hull_meV_per_atom": 0, "magnetic_order": "none"}, "notes_on_the_results": {"notes": ["What a shell has below the lowest energy that is counted, as in the 2s bands of N, O and F, is left out, so its count can be short. That limit may run through a band here, so the marks and centres of P 3p may depend on it.", "The highest energy at which K 3p holds most of the states is −10.53 eV, with no empty range between that and the next filled states.", "The remaining notes are on the crystal's structure and ground state.", "Without spin–orbit coupling, a wide gap in r²SCAN of an oxide of Bi is typically within about 10% of the measured edge of absorption."]}, "run_times": {"this_property": ["Our DFT code, r²SCAN single point with density of states (36 atoms, 48 k-points, 392-point k-mesh for the density of states): 2.5 min on 16 vCPUs (AMD EPYC)."]}}